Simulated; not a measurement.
{"formula": "KCu3Te2", "space_group": "C2/m", "property": "Seebeck coefficient against doping and temperature", "of": {"carriers": "electrons"}, "method": {"name": "Boltzmann equation at a constant relaxation time, on HSE06's bands with spin–orbit coupling, as our own script fitted them to its levels and r²SCAN's", "program": "The DFT code and BoltzTraP2 26.3.1", "known_error": "In our tests on 16 doped crystals with gaps under 1 eV in r²SCAN, it missed 66 measured coefficients by 20 μV/K in the median, and nine in ten by under 70."}, "notes": ["BoltzTraP2 interpolated the bands from 434 k-points that symmetry leaves distinct, and misses further points near the edges by about 1 meV.", "Each mass is that of one parabolic band with as many electrons and the same conductivity or Seebeck coefficient.", "The values without an axis are for grains of all orientations side by side. In so low a symmetry the axes are the conductivity's principal ones, which are found anew at each doping and temperature.", "While one sign of carrier conducts, the coefficient depends on how the relaxation time changes with energy, and not on its length. The second set of values has scattering in proportion to the density of states, which in doped crystals missed measurements by more, nearly always falling short, and sometimes had the wrong sign.", "Doping only moves the Fermi level in the static crystal's bands, which is crude at 10²¹ per cm³. Phonon drag and polarons are left out, and whether the crystal can be so doped or so heated isn't calculated.", "The remaining notes are on the crystal's structure and ground state.", "r²SCAN puts Cu's and Ag's filled d levels too high, so such a compound's gap is typically 0.6 to 1.1 eV too narrow, and can close."], "structure": {"cell": {"a": 16.455, "b": 4.233, "c": 8.694, "beta": 111.02}, "sites": [["K", "4i", 0.1312, 0, 0.0438], ["Cu", "4i", 0.0863, 0, 0.4147], ["Cu", "4i", 0.3004, 0, 0.5227], ["Cu", "4i", 0.4173, 0, 0.4094], ["Te", "4i", 0.2034, 0, 0.6993], ["Te", "4i", 0.4782, 0, 0.7513]], "relaxed_in": "r²SCAN", "starting_structure": "a measured one from the Crystallography Open Database"}, "values": {"net_doping_per_cm3": [1e+18, 1e+19, 1e+20, 1e+21], "seebeck_coefficient_microvolt_per_K": {"300 K": [-290, -146, -112, -27], "600 K": [-489, -310, -181, -53], "900 K": [-596, -403, -230, -78]}, "seebeck_coefficient_with_scattering_by_density_of_states_microvolt_per_K": {"300 K": [-222, -47, 16, -4], "600 K": [-335, -146, -20, -14], "900 K": [-426, -232, -75, -21]}, "seebeck_coefficient_by_axis_microvolt_per_K": {"best conducting": {"300 K": [-287, -142, -134, -25], "600 K": [-486, -308, -203, -49], "900 K": [-624, -429, -244, -71]}, "second": {"300 K": [-279, -120, -112, -28], "600 K": [-537, -354, -182, -53], "900 K": [-595, -403, -231, -77]}, "third": {"300 K": [-308, -178, -59, -35], "600 K": [-425, -243, -117, -78], "900 K": [-531, -339, -181, -117]}}, "conductivity_over_relaxation_time_1e18_per_ohm_m_s": {"300 K": [0.15, 1.3, 8.3, 56], "600 K": [0.1, 0.95, 7.6, 53], "900 K": [0.077, 0.76, 6.8, 49]}, "conductivity_over_relaxation_time_by_axis_1e18_per_ohm_m_s": {"best conducting": {"300 K": [0.18, 1.6, 11, 86], "600 K": [0.12, 1.1, 10, 81], "900 K": [0.098, 0.97, 9.4, 73]}, "second": {"300 K": [0.15, 1.2, 9.7, 69], "600 K": [0.11, 1.1, 9.0, 65], "900 K": [0.092, 0.9, 8.1, 59]}, "third": {"300 K": [0.12, 1.1, 4.6, 13], "600 K": [0.074, 0.65, 3.6, 14], "900 K": [0.041, 0.39, 2.9, 15]}}, "undoped_seebeck_coefficient_microvolt_per_K": {"900 K": -127}, "undoped_seebeck_coefficient_with_scattering_by_density_of_states_microvolt_per_K": {"900 K": -540}, "undoped_seebeck_coefficient_by_axis_microvolt_per_K": {"best conducting": {"900 K": 260}, "second": {"900 K": -726}, "third": {"900 K": -803}}, "undoped_conductivity_over_relaxation_time_1e18_per_ohm_m_s": {"900 K": 0.0027}, "undoped_conductivity_over_relaxation_time_by_axis_1e18_per_ohm_m_s": {"best conducting": {"900 K": 0.005}, "second": {"900 K": 0.0022}, "third": {"900 K": 0.00086}}, "undoped_carriers_of_each_sign_per_cm3": {"900 K": 2e+16}, "fermi_level_above_the_conduction_band_bottom_eV": {"300 K": [-0.02, 0.07, 0.18, 0.42], "600 K": [-0.13, 0.0, 0.15, 0.41], "900 K": [-0.28, -0.1, 0.09, 0.39]}, "conductivity_mass_in_electron_masses": {"300 K": [0.19, 0.22, 0.34, 0.5], "600 K": [0.28, 0.3, 0.37, 0.53], "900 K": [0.37, 0.37, 0.41, 0.58]}, "seebeck_mass_in_electron_masses": {"300 K": [0.2, 0.27, 0.89, 0.89], "600 K": [0.48, 0.55, 0.88, 0.9], "900 K": [0.74, 0.76, 0.89, 0.9]}, "highest_power_factor_over_relaxation_time_1e10_W_per_m_K2_s": {"300 K": 12, "600 K": 29, "900 K": 44}, "doping_at_that_power_factor_per_cm3": {"300 K": 2e+20, "600 K": 2e+20, "900 K": 3e+20}, "seebeck_coefficient_at_that_power_factor_microvolt_per_K": {"300 K": -90, "600 K": -134, "900 K": -154}, "with_a_coefficient_of_at_least_100_microvolt_per_K": {"highest_power_factor_over_relaxation_time_1e10_W_per_m_K2_s": {"300 K": 11}, "doping_at_that_power_factor_per_cm3": {"300 K": 1e+20}, "seebeck_coefficient_at_that_power_factor_microvolt_per_K": {"300 K": -100}}, "gap_of_these_bands_eV": 1.28}, "ground_state": {"method": "r²SCAN", "program": "dft", "energy_above_hull_meV_per_atom": 20, "magnetic_order": "none"}, "notes_on_the_results": {"notes": ["The bands are r²SCAN's, corrected by a fit to HSE06's own levels at 37 k-points. Near the edges the fit misses a point that is left out of it by about 6 meV, on average.", "The bands have a gap of 1.28 eV, against a gap of 0.82 eV in r²SCAN with spin–orbit coupling.", "Within 0.3 eV of their bottom, the conduction bands have minima at Γ (one valley) and at a point near k = (1, 0.37, 0) (2 valleys, 0.13 eV higher). Here k is in the reciprocal axes of the conventional cell. Valleys with a barrier of under 15 meV between them count as one.", "The undoped values hang on the gap, and the coefficient above all on the assumption that electrons and holes have the same relaxation time. At 900 K they hold only for a perfect crystal, since a real one's defects can outnumber so few carriers. At 300 and 600 K the gap is too wide for the sums to give them.", "The highest power factor is sought among the dopings of 10¹⁷ to 10²¹ per cm³ that give the coefficient the carriers' own sign, and leave the Fermi level within 0.5 eV of the gap. At 300 K its coefficient is under 100 μV/K in size, so the carriers' own conduction of heat would leave a poor thermoelectric."]}, "run_times": {"this_property": ["r²SCAN+SOC single point with band energies, 11 runs (12 atoms, 80 k-points): from 14 s (bands at 14 k-points) to 57 s (bands at 48 k-points) on 16 vCPUs, summing to 6.4 min.", "Gaussian-process model of a hybrid's correction to the bands, 3 runs: 1 s each on 4 vCPUs (Intel Xeon), summing to 3 s.", "HSE06+SOC single point with band energies, 4 runs (12 atoms, 16 k-points, light settings): from 54 s to 1.7 min (both of those: bands at 9 k-points) on 32 vCPUs, summing to 5.2 min.", "BoltzTraP2, band interpolation and Boltzmann transport (12 atoms, 8 bands, 434 irreducible k-points): 15 s on 4 vCPUs (Intel Xeon).", "BoltzTraP2, band interpolation and search for valleys (12 atoms, 8 bands, 434 irreducible k-points): 12 s on 4 vCPUs (Intel Xeon).", "Together these used 4.5 vCPU-hours."]}}